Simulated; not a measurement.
{"material": "amorphous Sn₇₅W₁₃In₁₂ oxide", "family": "amorphous oxide semiconductors", "design": {"base": "Sn", "second": "W", "second_percent": 13, "third": "In", "third_percent": 12, "fourth": null, "fourth_percent": 0}, "nominal_atomic_percent": {"In": 3.91, "O": 67.43, "Sn": 24.43, "W": 4.23}, "method": "One cell of this glass, which learned potentials quenched from the melt and DFT then relaxed. One cell's values scatter about the glass's. Springs kept the hot anions from pairing. So fast a quench leaves more disorder than a real glass has, and the composition may really crystallise or unmix. VASP then calculated the cells in r²SCAN+rVV10 at one k-point, without spin. A cell counts as relaxed if no force is over 0.15 eV/Å. A learned potential proposes how the ions follow a strain or a field, and directions in which it slides are pinned. That can leave one cell's modulus a fifth too high. The moduli are Voigt's averages, an upper bound. Neighbours are counted within 1.32 times the cation's usual distance to its three nearest anions, and their means are over the cations. The mean bond length averages each kind of bond's median. The formation energy is from the elements' crystals and molecules, whose runs had their own cutoff and k-meshes, with no correction. The electrons' responses are plain r²SCAN's. The spectrum is of independent electrons on a finer mesh, with the empty bands raised by HSE06's shift. Tauc's line is fitted where α is 30,000 to 200,000 per cm, and no gap is given where it ends well below the cells' lowest transitions. The index is at 633 nm, from ε∞ in a finite field, with that spectrum's dispersion.", "check_against_measurements": {"summary": "Against measurements on dense films and bulk glasses of oxides and oxynitrides, this method's mean error, and its root-mean-square error in a change, were: density 1% low and 5% (45 cases); Young's modulus 18% low and 21% (29 cases); index 1% high and 3% (34 cases); dielectric constant κ 3% low and 37% (76 cases); Tauc gap 13% low and 23% (31 cases, and 1 with no value). Over amorphous materials of all sorts, they were 1% high and 2% for 50 bond lengths, and 1% high and 13% for 53 coordination numbers. No formation energy or thermal conductivity was compared.", "properties": {"density": {"bar": "met", "least_change_taken_as_resolved": "12%"}, "Young's modulus": {"bar": "missed, with an error in a change of 21% (23% among films), against a bar of 11% and 64% for predicting no change", "least_change_taken_as_resolved": "26%"}, "refractive index": {"bar": "missed, with an error in a change of 4.1% among films, against a bar of 3.5% and 19% for predicting no change", "least_change_taken_as_resolved": "7%"}, "dielectric constant κ": {"bar": "missed, with an error in a change of 37% (45% among films), against a bar of 15% and 90% for predicting no change", "least_change_taken_as_resolved": "57%"}, "mean bond length": {"bar": "missed, with an error in a change of 2.7% among films, against a bar of 2% and 22% for predicting no change", "least_change_taken_as_resolved": "4%"}, "mean coordination number": {"bar": "missed, with an error in a change of 13% (15% among films), against a bar of 10% and 69% for predicting no change", "least_change_taken_as_resolved": "17%"}}}, "atoms_in_the_cell": {"In": 4, "O": 68, "Sn": 25, "W": 4}, "density_g_per_cm3": 6.739, "youngs_modulus_gpa": 122.759, "mean_coordination": 5.848, "mean_bond_length_angstrom": 2.058, "formation_energy_ev_per_atom": -1.797, "bulk_modulus_gpa": 112.566, "shear_modulus_gpa": 46.562, "failures": [], "structure_from_the_learned_potential": {"cubic_cell_side_angstrom": 10.911, "positions_angstrom": {"In": [[7.129, 8.014, 2.819], [8.55, 3.93, 6.67], [1.213, 10.4, 0.642], [1.662, 4.069, 5.169]], "O": [[2.437, 8.643, 8.677], [10.788, 4.349, 3.88], [6.09, 6.711, 0.151], [2.971, 7.125, 0.293], [8.237, 10.333, 6.534], [10.095, 1.862, 3.391], [8.768, 5.588, 5.262], [8.516, 7.834, 7.011], [1.822, 6.152, 4.605], [6.091, 2.052, 0.053], [10.176, 10.697, 10.368], [10.765, 2.723, 9.483], [8.54, 8.579, 9.282], [5.26, 8.904, 9.432], [8.984, 6.693, 10.868], [5.796, 6.825, 4.332], [2.874, 10.622, 6.713], [8.551, 1.989, 5.864], [4.935, 3.312, 2.648], [5.919, 8.336, 6.897], [0.437, 8.492, 0.077], [4.498, 0.816, 9.264], [7.591, 0.118, 9.4], [8.471, 1.194, 1.523], [9.935, 4.164, 1.122], [8.114, 8.093, 4.574], [0.357, 9.006, 6.956], [10.796, 7.764, 4.795], [3.244, 2.337, 0.7], [4.039, 4.767, 5.318], [6.958, 2.272, 3.935], [10.746, 0.647, 7.615], [5.466, 8.811, 1.905], [3.371, 10.094, 1.038], [3.457, 8.518, 3.526], [1.322, 1.846, 4.891], [10.742, 10.197, 2.194], [5.017, 1.857, 5.4], [2.236, 3.828, 9.108], [2.815, 2.843, 6.665], [3.238, 7.678, 6.155], [1.875, 0.453, 9.763], [7.54, 4.472, 10.453], [0.717, 1.695, 1.089], [4.341, 6.116, 8.467], [2.364, 3.462, 3.13], [1.966, 5.307, 7.066], [8.378, 9.338, 1.732], [7.383, 4.087, 2.079], [4.491, 4.595, 0.184], [10.783, 3.449, 6.546], [0.171, 6.679, 2.172], [7.128, 6.151, 8.158], [1.745, 4.456, 0.923], [0.308, 5.96, 9.74], [7.9, 10.724, 3.809], [5.499, 10.169, 4.462], [8.043, 2.459, 8.429], [3.135, 0.339, 3.656], [3.804, 5.765, 2.543], [5.392, 0.53, 2.051], [10.263, 10.68, 4.731], [10.682, 6.361, 7.313], [8.392, 6.343, 2.443], [9.281, 4.698, 8.465], [5.358, 3.625, 8.524], [6.071, 0.376, 7.234], [6.602, 4.572, 6.029]], "Sn": [[1.471, 10.293, 8.052], [4.427, 0.801, 0.282], [5.572, 3.636, 4.608], [10.03, 6.212, 3.786], [9.43, 1.185, 9.158], [0.478, 3.204, 2.368], [9.546, 9.052, 5.71], [9.381, 8.889, 0.138], [1.236, 7.223, 6.313], [6.725, 2.174, 1.941], [4.166, 8.115, 7.885], [3.122, 1.222, 5.542], [1.635, 2.415, 10.351], [6.943, 0.712, 5.416], [1.106, 6.577, 0.486], [4.637, 8.06, 0.263], [7.139, 6.724, 5.927], [6.239, 1.697, 8.854], [10.483, 1.521, 5.742], [5.925, 5.351, 9.585], [3.653, 4.337, 7.653], [9.111, 6.683, 8.656], [7.129, 9.539, 8.066], [3.77, 6.662, 4.407], [0.395, 4.533, 8.293]], "W": [[4.35, 10.035, 3.131], [3.566, 4.227, 1.655], [9.37, 0.261, 2.827], [8.443, 5.108, 0.966]]}}, "structure_relaxed_by_dft": {"cubic_cell_side_angstrom": 10.896, "positions_angstrom": {"In": [[7.123, 8.003, 2.821], [8.535, 3.928, 6.656], [1.221, 10.392, 0.644], [1.656, 4.059, 5.158]], "O": [[2.451, 8.655, 8.691], [10.76, 4.331, 3.883], [6.068, 6.739, 0.153], [2.995, 7.088, 0.294], [8.227, 10.322, 6.549], [10.074, 1.839, 3.389], [8.741, 5.578, 5.245], [8.505, 7.813, 7.008], [1.801, 6.142, 4.588], [6.093, 2.074, 0.055], [10.168, 10.674, 10.345], [10.751, 2.717, 9.47], [8.536, 8.581, 9.272], [5.272, 8.916, 9.406], [8.98, 6.691, 10.856], [5.782, 6.799, 4.322], [2.873, 10.609, 6.71], [8.531, 1.981, 5.865], [4.921, 3.303, 2.646], [5.911, 8.331, 6.877], [0.464, 8.478, 0.068], [4.486, 0.822, 9.255], [7.566, 0.125, 9.411], [8.469, 1.189, 1.507], [9.912, 4.116, 1.114], [8.074, 8.103, 4.588], [0.369, 8.999, 6.945], [10.769, 7.755, 4.778], [3.248, 2.326, 0.71], [4.029, 4.767, 5.311], [6.962, 2.276, 3.936], [10.727, 0.648, 7.596], [5.477, 8.815, 1.906], [3.392, 10.06, 1.028], [3.444, 8.499, 3.509], [1.318, 1.828, 4.873], [10.746, 10.158, 2.201], [5.009, 1.86, 5.387], [2.245, 3.813, 9.081], [2.816, 2.831, 6.651], [3.225, 7.676, 6.141], [1.876, 0.469, 9.751], [7.529, 4.479, 10.444], [0.725, 1.679, 1.089], [4.329, 6.123, 8.439], [2.352, 3.454, 3.122], [1.96, 5.302, 7.055], [8.385, 9.329, 1.739], [7.366, 4.098, 2.09], [4.495, 4.588, 0.178], [10.77, 3.439, 6.531], [0.169, 6.637, 2.147], [7.105, 6.156, 8.166], [1.74, 4.425, 0.899], [0.323, 5.935, 9.718], [7.867, 10.697, 3.795], [5.488, 10.15, 4.472], [8.033, 2.465, 8.422], [3.136, 0.349, 3.632], [3.78, 5.751, 2.542], [5.405, 0.528, 2.059], [10.227, 10.652, 4.711], [10.659, 6.353, 7.296], [8.386, 6.343, 2.447], [9.265, 4.69, 8.45], [5.342, 3.624, 8.52], [6.055, 0.386, 7.223], [6.575, 4.564, 6.036]], "Sn": [[1.468, 10.287, 8.053], [4.445, 0.807, 0.29], [5.564, 3.636, 4.594], [10.023, 6.196, 3.776], [9.414, 1.183, 9.145], [0.46, 3.173, 2.379], [9.527, 9.035, 5.715], [9.391, 8.868, 0.141], [1.224, 7.211, 6.292], [6.732, 2.178, 1.943], [4.16, 8.12, 7.864], [3.12, 1.215, 5.522], [1.636, 2.431, 10.347], [6.938, 0.709, 5.413], [1.123, 6.557, 0.472], [4.621, 8.099, 0.258], [7.123, 6.719, 5.922], [6.229, 1.705, 8.843], [10.46, 1.514, 5.717], [5.9, 5.357, 9.588], [3.649, 4.335, 7.632], [9.09, 6.67, 8.651], [7.109, 9.53, 8.073], [3.753, 6.655, 4.397], [0.392, 4.518, 8.275]], "W": [[4.353, 10.019, 3.127], [3.556, 4.212, 1.646], [9.346, 0.223, 2.814], [8.44, 5.103, 0.972]]}}, "run_times": ["melt and quench on the learned potential PET-MAD-S 1.6 (with VASP's single points, to correct its pressure), 6 runs (98 to 102 atoms): 2,443 to 3,721 s each on 16 vCPUs (AMD EPYC, Intel Xeon).", "r²SCAN+rVV10 relaxation in VASP, 6 runs (98 to 102 atoms): 483 to 3,047 s each on 16 vCPUs (AMD EPYC, Intel Xeon).", "r²SCAN response to a field in VASP, 4 runs (98 atoms): 2,350 to 5,018 s each on 16 vCPUs (AMD EPYC).", "r²SCAN+rVV10 force constants in VASP, 4 runs (98 atoms): 954 to 1,699 s each on 16 vCPUs (AMD EPYC, Intel Xeon).", "r²SCAN+rVV10 elastic constants in VASP, 6 runs (98 to 102 atoms): 1,100 to 2,061 s each on 16 vCPUs (AMD EPYC, Intel Xeon).", "HSE06 levels in VASP, 4 runs (98 atoms): 236 to 516 s each on 16 vCPUs (AMD EPYC, Intel Xeon).", "r²SCAN optical spectrum in VASP, 4 runs (98 atoms): 1,512 to 3,473 s each on 16 vCPUs (AMD EPYC, Intel Xeon)."]}